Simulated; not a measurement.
{"formula": "Sr3MgGe2", "space_group": "Ibam", "property": "effective masses", "method": {"name": "r²SCAN without spin–orbit coupling or phonons, as the bare bands' conductivity masses, averaged over each edge's carriers at 300 K", "program": "The DFT code and BoltzTraP2 26.3.1", "known_error": "In our tests against HSE06 with spin–orbit coupling, r²SCAN's mean masses were 8% off for the electrons of 12 semiconductors and 13% off for the holes of nine, which were mostly too light."}, "notes": ["A carrier's mass is the harmonic mean over directions.", "The distance to the next band is the least at one k-point, among the states within 0.1 eV of the edge.", "Coordinates of k are in the reciprocal axes of the conventional cell."], "caution": "Some of these results are doubtful; see the notes after them.", "structure": {"cell": {"a": 7.493, "b": 14.792, "c": 6.805}, "sites": [["Sr", "4a", 0, 0, 0.25], ["Sr", "8j", 0.1779, 0.3161, 0], ["Mg", "4b", 0.5, 0, 0.25], ["Ge", "8j", 0.2195, 0.6097, 0]], "relaxed_in": "r²SCAN", "starting_structure": "a calculated one from the Alexandria database"}, "values": {"electron_mass_mₑ": 0.38, "electron_masses_by_direction_mₑ": {"along c": 0.29, "along a": 0.41, "along b": 0.52}, "electron_density_of_states_mass_mₑ": 0.62, "effective_density_of_conduction_states_at_300_K_per_cm3": 1.2e+19, "conduction_bottom_at": "near k = (0, 1, 0.18)", "distance_to_the_next_conduction_band_eV": 0.12, "hole_mass_mₑ": 0.78, "hole_masses_by_direction_mₑ": {"along c": 0.58, "along a": 0.64, "along b": 1.8}, "hole_density_of_states_mass_mₑ": 0.84, "effective_density_of_valence_states_at_300_K_per_cm3": 1.9e+19, "valence_top_at": "Γ", "distance_to_the_next_valence_band_eV": 0.13}, "ground_state": {"method": "r²SCAN", "program": "dft", "energy_above_hull_meV_per_atom": 70, "magnetic_order": "none"}, "notes_on_the_results": {"notes": ["HSE06 puts the conduction bottom at Γ, so the electrons' masses may differ from these.", "The remaining notes are on the crystal's structure and ground state.", "At its size, the gap in r²SCAN is typically 20 to 40% too narrow, by our tests, and can be under half the real one."]}, "run_times": {"this_property": ["r²SCAN single point with band energies, 2 runs (12 atoms, 72 k-points): 11 s (bands at 1 k-point) and 16 s (bands at 30 k-points) on 4 vCPUs (AMD EPYC).", "r²SCAN single point with band energies, 5 runs (12 atoms, 72 k-points): from 15 s (bands at 177 k-points) to 22 s (bands at 320 k-points) on 16 vCPUs (AMD EPYC), summing to 94 s.", "BoltzTraP2, band interpolation and Boltzmann transport (12 atoms, 8 bands, 674 irreducible k-points): 17 s on 4 vCPUs (AMD EPYC).", "Together these used 28 vCPU-minutes."]}}